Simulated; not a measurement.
{"formula": "CeNi2P2", "space_group": "I4/mmm", "property": "phonon-limited electrical resistivity", "method": {"name": "An attempt at harmonic phonons and their coupling to the electrons by linear response in r²SCAN, without spin–orbit coupling, and then at the Boltzmann equation, whose result our own script scales to the converged plasma energy", "program": "dft", "known_error": "In our tests it gave 0.35 to 1.6 times the measured resistivities of 37 compounds, and typically 0.85 times, but no crystal in those tests has f electrons among its bands."}, "notes": ["The remaining notes are on the crystal's structure and ground state.", "A real form can lie above another if it is made at high pressure or temperature. DFT can also misrank two forms, as r²SCAN puts rutile above anatase, and hcp Co above bcc.", "r²SCAN leaves the 4f electron of trivalent Ce at the Fermi level, which can make an insulator a metal. A partly filled 4f shell has several states in r²SCAN, and a calculation can end in one that is up to 0.1 eV per atom above the lowest.", "r²SCAN can give a metal moments that are too large, or that the real one lacks, and can choose the wrong order."], "caution": "The crystal's structure or ground state is in some doubt; see the notes after the results.", "structure": {"cell": {"a": 3.906, "c": 9.677}, "sites": [["Ce", "2a", 0, 0, 0], ["Ni", "4d", 0, 0.5, 0.25], ["P", "4e", 0, 0, 0.37]], "relaxed_in": "r²SCAN", "starting_structure": "a calculated one from the Materials Project"}, "values": {"resistivity_300K_microohm_cm": null}, "ground_state": {"method": "r²SCAN", "program": "dft", "energy_above_hull_meV_per_atom": 35, "magnetic_order": "antiferromagnetic"}, "notes_on_the_results": {"notes": ["No value is given. The ground state has moments, which a run in PBEsol didn't keep, and this calculation is of the crystal without them.", "Its Fermi surface has features that are too fine for the mesh. There were 3 runs, in which the phonons' mesh, the k-points and the Fermi surface's mesh stood for supercells of the following widths. At 11, 33 and 89 Å, the Fermi surface wasn't well resolved, and λ was 0.43. At 11, 33 and 133 Å, the same happened. At 11, 33 and 178 Å, the same happened. No larger mesh was tried, by our limits on a calculation's memory and time. The run's numbers follow all the same. They may be far off.", "The DFT code relaxed the crystal again in r²SCAN, where its volume is 2.0% smaller and its cell's proportions change by 4%. Linear response gave its harmonic phonons and their coupling to the electrons, on a mesh that stands for a supercell 11 Å wide. The electrons' smearing of 0.4 eV, with which the phonons were calculated, can hide a weak charge-density wave. For the sums over the Fermi surface, the phonons and their coupling were interpolated onto a much denser mesh.", "By the Boltzmann equation, phonons give a perfect crystal 74.7 μΩ cm at 300 K, as the inverse of its mean conductivity. It is 73.6 in the plane of a and b, and 76.8 along c.", "Carriers, in r²SCAN: a plasma energy of 2.37 eV, 0.66 states per eV per atom at the Fermi level, and a root mean square speed of 0.22 × 10⁶ m/s. The plasma energy is a root mean square over directions. It is 2.34 in the plane of a and b, and 2.41 along c.", "Scattering: λ = 0.43, and λ_tr = 0.47 with each collision counted by how much it turns the current. Half of λ_tr comes from phonons under 11.3 meV. The lifetime, by Drude's formula, is 11.7 fs.", "In μΩ cm, the resistivity is 1207 λ_tr over the square of the plasma energy in eV, times 0.96 for how fully 300 K excites the phonons, and times 0.77 for the rest: the current favours the states that scatter least, and the bands change within kT of the Fermi level. With only the temperature and the phonons' excitation changed, as in Ziman's formula, it rises by 0.357% per K at 300 K, and falls to 13.5 μΩ cm at 77 K, where that formula errs high. Half of the resistivity at 77 K comes from phonons under 10.3 meV.", "The mean free path, weighted by the current, is 3.35 nm. A square wire 8 nm wide along c, the best of three directions at right angles, would have 89.4 μΩ cm, if its walls scatter every electron diffusely. Wires in other directions may differ: in our two tests on cubic metals, they gave up to 7% more in NiAl, and about twice as much in ReO₃.", "By Drude's formula, the resistivity is scaled from the plasma energy on the Fermi surface's mesh to the converged one. The mean free path isn't scaled, and its change with the mesh isn't given. With an eighth of the points on the mesh for the Fermi surface, the resistivity comes out within 1%, and the wire's differs by under 1%. The density of states on the mesh for the Fermi surface is 10% above the converged one, so λ is probably about as much too high. The figure that is given for the states at the Fermi level is the converged one, and not the mesh's. These numbers are from the run at 11, 33 and 178 Å. At q = (0.5, 0, 0.5) in the reciprocal axes of the cell that is given, where a distortion would double the primitive cell, the phonons are merely interpolated, so an instability there could be missed.", "Spin fluctuations are left out, and if they are strong here they would add to the resistivity. r²SCAN treats the f electrons of Ce as ordinary band electrons, which is wrong where they are nearly localised. Their repulsion, which is left out, makes them heavier and scatters the carriers, so the real resistivity may be several times higher. Spin–orbit coupling is left out, which may matter with Ce.", "The remaining notes are on the crystal's structure and ground state.", "The crystal lies 35 meV per atom above another structure of this formula, one built by analogy with a form of ThNi₂P₂, in space group Pnma."]}, "run_times": {"this_property": ["r²SCAN single point, 2 runs (5 atoms): 8 s (128 k-points) and 15 s (1,200 k-points) on 4 vCPUs (Intel Xeon).", "r²SCAN relaxation (5 atoms, 512 k-points, 6 steps): 20 s on 4 vCPUs (Intel Xeon).", "r²SCAN DFPT electron–phonon coupling with its ground state, Boltzmann resistivity and Eliashberg equations (5 atoms, 432 k-points, 16-point q-mesh, 8,192-point fine k- and q-mesh): 1.9 h on 16 vCPUs (Intel Xeon).", "r²SCAN DFPT electron–phonon coupling with its ground state, Boltzmann resistivity and Eliashberg equations, 2 runs (5 atoms, 432 k-points, 16-point q-mesh): 56 min (27,648-point fine k- and q-mesh) and 1.8 h (65,536-point fine k- and q-mesh) on 60 vCPUs (Intel Xeon).", "Together these used 193 vCPU-hours."]}}